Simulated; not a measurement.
{"material": "Tl(0001) on Ta-ended Ta₂B(001) (CuAl₂ structure)", "family": "metal films on borides", "design": {"metal": "Tl(0001)", "substrate": "Ta2B(001):Ta"}, "interface": "Tl(0001) on Ta-ended Ta₂B(001) (CuAl₂ structure)", "metal_structure": "hcp", "model": "A clean film on a clean face, at 0 K. It is strained to a common cell with at least six of its atoms to a layer, and never to a smaller one or a multiple of that, even where the two lattices match, so it usually meets the face at many different sites. The work of adhesion is the work to part them, or twice the metal's surface energy if that is less. The contact angle follows from it by the Young–Dupré equation.", "method": "r²SCAN+rVV10 with PAW at 450 eV, in the DFT code. The learned potential PET-MAD searched for the face's reconstruction and the film's placing, and DFT relaxed the lowest that it found, with the ceramic's lower half held and the film's outer layers rigid. There is no dipole correction. Each material's crystal and surface energy, and an insulator's band edges, were calculated once beforehand, and aren't among this design's timed runs.", "check_against_measurements": {"summary": "The work of adhesion was compared with published wetting, mostly read at second hand (Samsonov 1973, Passerone 2006 and 2007, and others). Nearly all is of liquid drops, whose works were divided by 0.78, the median ratio of the liquids' measured tensions to the calculated surface energies. On 18 pairs, changes were 1.21 J/m² off, against 1.36 for predicting none. All 18 were calculated to wet fully, though 13 were measured at over 90°, perhaps on oxidised faces. Each value is then twice the metal's surface energy, whatever the substrate. With one disputed pair, Cu on TiB₂, the method is no better than predicting no change. The height is unchecked. Those pairs are all on TiB₂, ZrB₂ and HfB₂, so the other borides are unchecked, as are films of Sb, Bi and compounds.", "properties": {"work of adhesion": {"bar": "missed, with an error in a change of 1.21 J/m² where at most 0.45 was allowed, and 55% of signs right where 80% were needed", "least_change_taken_as_resolved": "1.3 J/m²"}}}, "known_limit": "The work to part is the strained film's, while the metal's surface energy is the unstrained one. The contact angle, the cap on the work of adhesion and any interface energy therefore mix the two, and may be biased where the strain changes the film's area by over 5%, as it does in this cell. The size of that bias wasn't calculated.", "warnings": ["This face's ending names its highest atoms, or an ionic crystal's highest cation, which needn't make up its whole outer plane."], "work_of_adhesion_J_per_m2": 0.94, "work_to_part_J_per_m2": 2.12, "work_to_part_before_sides_relax_J_per_m2": 2.24, "work_to_part_by_PET_MAD_J_per_m2": 1.75, "given_back_as_sides_relax_J_per_m2": {"film": 0.09, "ceramic": 0.03}, "contact_angle_degrees": 0, "metal_surface_energy_J_per_m2": 0.47, "ceramic_surface_energy_mean_of_both_faces_J_per_m2": 3.34, "first_layer_above_highest_ceramic_atom_angstrom": 2.62, "first_layer_to_nearest_ceramic_atom": {"Tl–Ta": {"least_angstrom": 2.95, "mean_angstrom": 3.01, "film_atoms": 10, "film_atoms_near_the_least": 10, "near_means_within_angstrom": 0.35}, "Tl–B": {"least_angstrom": 3.74, "mean_angstrom": 4.12, "film_atoms": 10, "film_atoms_near_the_least": 5, "near_means_within_angstrom": 0.35}}, "in_the_top_angstrom_of_a_cell_of_the_bare_face": "4 Ta", "area_angstrom2": 100.1, "film_principal_strains": [-0.0068, -0.0443], "angle_as_laid_between_film_shortest_in_plane_bond_and_face_shortest_repeat_degrees": 0.0, "k_mesh": [5, 2, 1], "crystals": ["Ta₂B is indexed in I4/mcm, with a = 5.775 Å, c = 4.853 Å, as DFT relaxed it. It started from the Crystallography Open Database's entry 1511330, which PET-MAD relaxed first."], "structure_relaxed_by_PET_MAD": {"cell_angstrom": [[5.775, 0.0, 0.0], [0.0, 17.326, 0.0], [0.0, 0.0, 30.116]], "elements": ["Ta", "Ta", "Ta", "Ta", "Ta", "Ta", "Ta", "Ta", "Ta", "Ta", "Ta", "Ta", "B", "B", "B", "B", "B", "B", "Ta", "Ta", "Ta", "Ta", "Ta", "Ta", "Ta", "Ta", "Ta", "Ta", "Ta", "Ta", "B", "B", "B", "B", "B", "B", "Ta", "Ta", "Ta", "Ta", "Ta", "Ta", "Ta", "Ta", "Ta", "Ta", "Ta", "Ta", "B", "B", "B", "B", "B", "B", "Ta", "Ta", "Ta", "Ta", "Ta", "Ta", "Ta", "Ta", "Ta", "Ta", "Ta", "Ta", "B", "B", "B", "B", "B", "B", "Tl", "Tl", "Tl", "Tl", "Tl", "Tl", "Tl", "Tl", "Tl", "Tl", "Tl", "Tl", "Tl", "Tl", "Tl", "Tl", "Tl", "Tl", "Tl", "Tl", "Tl", "Tl", "Tl", "Tl", "Tl", "Tl", "Tl", "Tl", "Tl", "Tl", "Tl", "Tl", "Tl", "Tl", "Tl", "Tl", "Tl", "Tl", "Tl", "Tl"], "positions_angstrom": [[4.743, 15.449, 13.471], [4.805, 3.848, 13.443], [4.768, 9.653, 13.454], [0.959, 13.46, 13.451], [1.002, 1.897, 13.438], [1.046, 7.668, 13.463], [1.846, 16.33, 13.463], [1.938, 4.798, 13.449], [1.89, 10.559, 13.439], [3.856, 12.515, 13.441], [3.894, 0.99, 13.452], [3.921, 6.79, 13.47], [2.866, 14.438, 12.282], [2.9, 2.884, 12.245], [2.9, 8.662, 12.267], [-0.011, 17.324, 12.274], [0.025, 5.774, 12.295], [-0.011, 11.548, 12.252], [1.906, 12.527, 11.031], [1.912, 0.97, 11.026], [1.924, 6.75, 11.031], [4.789, 13.467, 11.029], [4.808, 1.911, 11.023], [4.809, 7.682, 11.032], [3.855, 16.347, 11.033], [3.877, 4.805, 11.031], [3.857, 10.574, 11.025], [0.963, 15.413, 11.032], [0.982, 3.866, 11.032], [0.976, 9.633, 11.025], [-0.002, -0.004, 9.83], [0.009, 5.775, 9.828], [-0.003, 11.55, 9.847], [2.88, 14.438, 9.835], [2.892, 2.888, 9.85], [2.891, 8.659, 9.834], [4.812, 15.401, 8.572], [4.812, 3.85, 8.572], [4.812, 9.626, 8.572], [0.963, 13.475, 8.572], [0.963, 1.925, 8.572], [0.963, 7.7, 8.572], [1.925, 16.363, 8.572], [1.925, 4.812, 8.572], [1.925, 10.588, 8.572], [3.85, 12.513, 8.572], [3.85, 0.963, 8.572], [3.85, 6.738, 8.572], [2.888, 14.438, 7.351], [2.888, 2.888, 7.351], [2.888, 8.663, 7.351], [5.775, 17.325, 7.35], [5.775, 5.775, 7.35], [5.775, 11.55, 7.35], [1.92, 12.518, 6.147], [1.92, 0.968, 6.147], [1.92, 6.743, 6.147], [4.807, 13.47, 6.148], [4.807, 1.92, 6.148], [4.807, 7.695, 6.148], [3.855, 16.358, 6.148], [3.855, 4.808, 6.148], [3.855, 10.583, 6.148], [0.967, 15.405, 6.148], [0.967, 3.854, 6.148], [0.967, 9.63, 6.148], [5.775, 17.325, 5.5], [5.775, 5.774, 5.5], [5.775, 11.55, 5.5], [2.887, 14.438, 5.5], [2.887, 2.888, 5.5], [2.887, 8.663, 5.5], [11.489, 18.762, 16.181], [8.809, 17.052, 16.128], [11.447, 22.333, 16.085], [8.594, 20.468, 15.993], [11.448, 25.72, 16.13], [8.453, 23.937, 16.166], [11.641, 29.136, 16.006], [8.74, 27.408, 16.183], [11.78, 32.603, 16.169], [8.777, 30.988, 16.084], [7.935, 18.809, 18.855], [10.838, 17.062, 18.956], [7.882, 22.235, 18.877], [10.782, 20.552, 18.909], [7.913, 25.721, 18.96], [10.78, 23.999, 18.906], [7.941, 29.195, 18.902], [10.837, 27.474, 18.873], [7.965, 32.663, 18.893], [10.836, 30.915, 18.868], [10.086, 18.795, 21.858], [7.198, 17.063, 21.858], [10.086, 22.261, 21.858], [7.198, 20.528, 21.858], [10.086, 25.726, 21.858], [7.198, 23.993, 21.858], [10.086, 29.191, 21.858], [7.198, 27.458, 21.858], [10.086, 32.656, 21.858], [7.198, 30.923, 21.858], [6.236, 18.795, 24.616], [9.123, 17.063, 24.616], [6.236, 22.26, 24.616], [9.123, 20.528, 24.616], [6.236, 25.726, 24.616], [9.123, 23.993, 24.616], [6.236, 29.191, 24.616], [9.123, 27.458, 24.616], [6.236, 32.656, 24.616], [9.123, 30.923, 24.616]]}, "structure_relaxed_by_DFT": {"cell_angstrom": [[5.775, 0.0, 0.0], [0.0, 17.326, 0.0], [0.0, 0.0, 30.116]], "elements": ["Ta", "Ta", "Ta", "Ta", "Ta", "Ta", "Ta", "Ta", "Ta", "Ta", "Ta", "Ta", "B", "B", "B", "B", "B", "B", "Ta", "Ta", "Ta", "Ta", "Ta", "Ta", "Ta", "Ta", "Ta", "Ta", "Ta", "Ta", "B", "B", "B", "B", "B", "B", "Ta", "Ta", "Ta", "Ta", "Ta", "Ta", "Ta", "Ta", "Ta", "Ta", "Ta", "Ta", "B", "B", "B", "B", "B", "B", "Ta", "Ta", "Ta", "Ta", "Ta", "Ta", "Ta", "Ta", "Ta", "Ta", "Ta", "Ta", "B", "B", "B", "B", "B", "B", "Tl", "Tl", "Tl", "Tl", "Tl", "Tl", "Tl", "Tl", "Tl", "Tl", "Tl", "Tl", "Tl", "Tl", "Tl", "Tl", "Tl", "Tl", "Tl", "Tl", "Tl", "Tl", "Tl", "Tl", "Tl", "Tl", "Tl", "Tl", "Tl", "Tl", "Tl", "Tl", "Tl", "Tl", "Tl", "Tl", "Tl", "Tl", "Tl", "Tl"], "positions_angstrom": [[4.763, 15.414, 13.38], [4.776, 3.822, 13.38], [4.793, 9.656, 13.385], [0.965, 13.458, 13.383], [1.008, 1.941, 13.363], [1.025, 7.678, 13.392], [1.881, 16.332, 13.388], [1.926, 4.792, 13.39], [1.888, 10.611, 13.358], [3.878, 12.501, 13.373], [3.869, 0.994, 13.383], [3.901, 6.768, 13.385], [2.878, 14.436, 12.234], [2.892, 2.885, 12.164], [2.896, 8.668, 12.252], [-0.005, 17.326, 12.266], [0.011, 5.774, 12.254], [-0.004, 11.551, 12.174], [1.928, 12.515, 10.975], [1.924, 0.947, 10.974], [1.935, 6.736, 10.982], [4.81, 13.486, 10.975], [4.826, 1.922, 10.974], [4.822, 7.704, 10.98], [3.844, 16.369, 10.977], [3.856, 4.824, 10.98], [3.841, 10.587, 10.973], [0.952, 15.4, 10.978], [0.958, 3.854, 10.979], [0.962, 9.612, 10.973], [-0.002, -0.003, 9.792], [0.005, 5.778, 9.804], [-0.001, 11.55, 9.836], [2.883, 14.441, 9.807], [2.89, 2.887, 9.846], [2.89, 8.66, 9.802], [4.812, 15.401, 8.572], [4.812, 3.85, 8.572], [4.812, 9.626, 8.572], [0.963, 13.475, 8.572], [0.963, 1.925, 8.572], [0.963, 7.7, 8.572], [1.925, 16.363, 8.572], [1.925, 4.812, 8.572], [1.925, 10.588, 8.572], [3.85, 12.513, 8.572], [3.85, 0.963, 8.572], [3.85, 6.738, 8.572], [2.888, 14.438, 7.351], [2.888, 2.888, 7.351], [2.888, 8.663, 7.351], [5.775, 17.325, 7.35], [5.775, 5.775, 7.35], [5.775, 11.55, 7.35], [1.92, 12.518, 6.147], [1.92, 0.968, 6.147], [1.92, 6.743, 6.147], [4.807, 13.47, 6.148], [4.807, 1.92, 6.148], [4.807, 7.695, 6.148], [3.855, 16.358, 6.148], [3.855, 4.808, 6.148], [3.855, 10.583, 6.148], [0.967, 15.405, 6.148], [0.967, 3.854, 6.148], [0.967, 9.63, 6.148], [5.775, 17.325, 5.5], [5.775, 5.774, 5.5], [5.775, 11.55, 5.5], [2.887, 14.438, 5.5], [2.887, 2.888, 5.5], [2.887, 8.663, 5.5], [11.446, 18.835, 16.079], [8.795, 17.046, 16.044], [11.436, 22.324, 16.0], [8.58, 20.472, 15.898], [11.41, 25.712, 16.045], [8.418, 23.921, 16.054], [11.606, 29.137, 15.903], [8.725, 27.444, 16.073], [11.768, 32.622, 16.055], [8.74, 30.977, 15.995], [7.913, 18.804, 18.776], [10.84, 17.05, 18.892], [7.861, 22.213, 18.784], [10.762, 20.55, 18.878], [7.89, 25.718, 18.887], [10.744, 23.977, 18.841], [7.937, 29.179, 18.873], [10.819, 27.467, 18.789], [7.965, 32.643, 18.845], [10.84, 30.898, 18.792], [10.084, 18.797, 21.824], [7.196, 17.064, 21.824], [10.084, 22.262, 21.824], [7.196, 20.529, 21.824], [10.084, 25.727, 21.824], [7.196, 23.994, 21.824], [10.084, 29.192, 21.824], [7.196, 27.46, 21.824], [10.084, 32.657, 21.824], [7.196, 30.925, 21.824], [6.234, 18.797, 24.582], [9.122, 17.064, 24.582], [6.234, 22.262, 24.582], [9.122, 20.529, 24.582], [6.234, 25.727, 24.582], [9.122, 23.994, 24.582], [6.234, 29.192, 24.582], [9.122, 27.46, 24.582], [6.234, 32.657, 24.582], [9.122, 30.925, 24.582]]}, "work_of_adhesion_is_capped": "The calculated work to part is larger than the metal's own work of cohesion, so the work of adhesion is the latter. The work to part is the interface's, and a margin of under about 0.1 J/m² doesn't settle which would break first.", "run_times": ["search of a film's placings with PET-MAD (112 atoms): 69 s on 16 vCPUs (AMD EPYC).", "r²SCAN+rVV10 relaxation of a slab, 5 runs (40 to 112 atoms): 40 to 192 s each on 16 vCPUs (AMD EPYC)."]}